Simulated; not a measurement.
{"formula": "(NH4)2SO4", "space_group": "Pna2_1", "property": "band gap", "method": {"name": "HSE06, without phonons or spin–orbit coupling, but for the values that name the coupling", "program": "dft", "known_error": "In our tests on crystals of molecules or rare-gas atoms, HSE06's gap was 2 to 4.6 eV narrower than our G₀W₀'s and 3.8 narrower than one measured band gap, though 0.3 above one edge of absorption."}, "notes": ["Coordinates of k are in the reciprocal axes of the conventional cell."], "structure": {"cell": {"a": 7.87, "b": 10.392, "c": 5.876}, "sites": [["N", "4a", 0.0172, 0.1978, 0], ["N", "4a", 0.176, 0.3922, 0.4806], ["H", "4a", 0.0178, 0.2959, 0.0017], ["H", "4a", 0.0418, 0.1631, 0.1616], ["H", "4a", 0.0565, 0.3598, 0.4354], ["H", "4a", 0.1007, 0.8366, 0.4547], ["H", "4a", 0.1089, 0.1646, 0.8883], ["H", "4a", 0.1828, 0.4067, 0.6543], ["H", "4a", 0.1965, 0.4782, 0.3956], ["H", "4a", 0.2347, 0.8258, 0.9309], ["S", "4a", 0.242, 0.0746, 0.4866], ["O", "4a", 0.0582, 0.0895, 0.4466], ["O", "4a", 0.1615, 0.6547, 0.822], ["O", "4a", 0.2138, 0.6166, 0.2219], ["O", "4a", 0.2063, 0.4372, 0.9585]], "relaxed_in": "r²SCAN+rVV10", "starting_structure": "a measured one from the Crystallography Open Database"}, "values": {"band_gap_eV": 7.26, "gap_type": "direct", "valence_top_at": "Γ", "conduction_bottom_at": "Γ", "least_direct_gap_eV": 7.26, "band_gap_with_spin_orbit_eV": 7.26}, "ground_state": {"method": "r²SCAN+rVV10", "program": "dft", "energy_above_hull_meV_per_atom": 0, "band_gap_eV": 5.95, "magnetic_order": "none"}, "notes_on_the_results": {"notes": ["The valence bands are as high at a point near k = (0, 0, 0.27), to within 0.01 eV.", "Spin–orbit coupling doesn't change the gap in r²SCAN on this structure, and so is taken not to change HSE06's."]}, "run_times": {"this_property": ["HSE06 single point with band energies (60 atoms, 18 k-points, bands at 7 k-points): 44 s on 16 vCPUs (AMD EPYC).", "r²SCAN single point (60 atoms, 24 k-points): 27 s on 4 vCPUs (AMD EPYC).", "r²SCAN single point (60 atoms, 90 k-points): 18 s on 16 vCPUs (AMD EPYC).", "r²SCAN single point with band energies, 2 runs (60 atoms, 24 k-points): 18 s (bands at 16 k-points) and 31 s (bands at 57 k-points) on 16 vCPUs (AMD EPYC).", "r²SCAN+SOC single point with band energies (60 atoms, 24 k-points, with a search for the band edges over many further k-points): 1.9 min on 16 vCPUs (AMD EPYC).", "Together these used 61 vCPU-minutes.", "Of these, the runs added for a study of the band edges with spin–orbit coupling (methods run: r²SCAN, r²SCAN+SOC) used 49 vCPU-minutes.", "A calculation may also rest on runs that weren't added for it."]}}